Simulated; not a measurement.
{"formula": "GaAl3P4", "space_group": "P-43m", "property": "quasiparticle band gap", "method": {"name": "G₀W₀ from r²SCAN, without phonons or spin–orbit coupling, but for the values that name the coupling", "program": "dft", "known_error": "In our tests on 44 semiconductors without heavy atoms, none an oxide, G₀W₀ from r²SCAN missed the measured band gap by 0.15 eV on average, and was more often too wide."}, "notes": ["For the gap with spin–orbit coupling, each band edge is moved as the coupling moves it in r²SCAN.", "The DFT code gives the quasiparticle levels, and our own scripts extrapolate them in plane waves and k-points and interpolate them onto a denser mesh of k-points."], "structure": {"cell": {"a": 5.474}, "sites": [["Ga", "1a", 0, 0, 0], ["Al", "3c", 0, 0.5, 0.5], ["P", "4e", 0.2502, 0.2502, 0.2502]], "relaxed_in": "r²SCAN", "starting_structure": "an ordered model of a disordered alloy, made by putting other elements into a structure from the Materials Project or the Crystallography Open Database and relaxing it with the learned potential PET-OMat"}, "values": {"band_gap_eV": 2.6, "gap_type": "direct", "valence_top_at": "Γ", "conduction_bottom_at": "Γ", "least_direct_gap_eV": 2.6, "numerical_error_eV": 0.05, "quasiparticle_weight_at_valence_top": 0.77, "quasiparticle_weight_at_conduction_bottom": 0.8, "gap_between_the_same_states_in_r²SCAN_eV": 1.95, "gap_between_the_same_states_with_bare_exchange_eV": 7.4, "band_gap_with_spin_orbit_eV": 2.58, "least_direct_gap_with_spin_orbit_eV": 2.58}, "ground_state": {"method": "r²SCAN", "program": "dft", "energy_above_hull_meV_per_atom": 3, "band_gap_eV": 1.94, "magnetic_order": "none"}, "notes_on_the_results": {"notes": ["On 54 k-points, with the screening and the empty bands cut off at 100 eV, G₀W₀'s gap is an unconverged 2.42 eV. Extrapolating the mesh, from 32 and 54 points, changes that by 0.00 eV. Extrapolating the basis, by runs with harder PAW files and cutoffs of up to 400 eV on a coarser mesh, and by a remainder that is fitted to higher cutoffs in small cells, changes it by +0.18 eV. The numerical error is about ±0.05 eV, mostly from the basis."]}, "run_times": {"this_property": ["G₀W₀@r²SCAN quasiparticle energies with their ground state, 6 runs (8 atoms): from 6 s (2 k-points, 393 bands, 100 eV screening cutoff) to 77 s (54 k-points, 393 bands, 100 eV screening cutoff) on 4 vCPUs (Intel Xeon), summing to 3.5 min.", "G₀W₀@r²SCAN quasiparticle energies with their ground state (8 atoms, 2 k-points, 3,016 bands, 400 eV screening cutoff): 34 s on 16 vCPUs (AMD EPYC).", "r²SCAN single point with band energies, 2 runs (8 atoms, 54 k-points): 5 s (bands at 2 k-points) and 6 s (bands at 8 k-points) on 4 vCPUs (Intel Xeon).", "r²SCAN+SOC single point with band energies (8 atoms, 54 k-points, with a search for the band edges over many further k-points): 6 s on 16 vCPUs (AMD EPYC).", "Together these used 25 vCPU-minutes."]}}